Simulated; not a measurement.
{"formula": "Gd3MnB7", "space_group": "Cmcm", "property": "orbital make-up of the electronic states", "method": {"name": "r²SCAN, with Löwdin's projections of the states", "program": "our DFT code", "known_error": "In our tests on 61 crystals, our DFT code and VASP agreed within 0.05 eV on a centre and 1 point on a share nine times in ten, but another choice of orbitals often changes a share by 10 to 60% of itself, and typically moves a centre by 0.1 eV, or by 0.3 for an early metal's d and 0.7 for a metal's p."}, "notes": ["Our DFT code projects the states on free atoms' orbitals, made orthogonal by Löwdin's method, and our own script averages over energy, so counts and shares are approximate.", "A shell's centre is the mean energy of the middle 80% of its filled states, over all its element's atoms, and its marks are the means around their 10% and 90% points. Its count includes its share of the bonds, so a formally empty shell has one too.", "r²SCAN puts Gd's filled 4f states about 3 eV too high, and its empty ones too low.", "Energies are from the Fermi level, and states are counted down to −12 eV, or −17 for Gd 5d and B 2p. A shell may have gaps between its marks, so its centre is a mean and needn't be a level. Weight in a distant band can pull a mark far out, and the centre too.", "Densities of states are of both spins, and are converged to about 5%, except beside narrow peaks and in dips. Those at the Fermi level are averaged over about 0.1 eV, so beside a steep edge they take in its tail.", "The rest of the states lies in shells that aren't named, such as most elements' outer s, or in no orbital, as between the atoms. Most metals' empty p shells aren't projected on, so their neighbours' counts and shares take in part of that weight.", "The d shell of Gd is wide enough to take in part of the neighbours' states, so its weight in the filled states and at the Fermi level can be too high.", "These states are calculated without spin–orbit coupling, which would split Gd 4f.", "The remaining notes are on the crystal's structure and ground state.", "r²SCAN can give a metal moments that are too large, or that the real one lacks, and can choose the wrong order."], "structure": {"cell": {"a": 3.424, "b": 16.007, "c": 9.43}, "sites": [["Gd", "4c", 0, 0.244, 0.25], ["Gd", "8f", 0, 0.1049, 0.5621], ["Mn", "4c", 0, 0.0554, 0.25], ["B", "4c", 0, 0.4633, 0.25], ["B", "8f", 0, 0.2733, 0.5301], ["B", "8f", 0, 0.3689, 0.6527], ["B", "8f", 0, 0.4769, 0.5989]], "relaxed_in": "r²SCAN", "starting_structure": "a calculated one from the Materials Project"}, "values": {"filled_shells": {"Gd 5d": {"electrons_per_atom": 2.2, "centre_eV": -3.3, "lower_mark_eV": -8.6, "upper_mark_eV": -0.7}, "Gd 4f": {"electrons_per_atom": 7.0, "centre_eV": -4.45, "lower_mark_eV": -4.6, "upper_mark_eV": -4.2}, "Mn 3d": {"electrons_per_atom": 5.6, "centre_eV": -2.62, "lower_mark_eV": -5.3, "upper_mark_eV": -0.9}, "B 2p": {"electrons_per_atom": 2.4, "centre_eV": -3.88, "lower_mark_eV": -8.3, "upper_mark_eV": -1.5}}, "states_at_the_fermi_level_per_eV_per_atom": 0.26, "mean_states_per_eV_per_atom_in_ranges_from_the_fermi_level": {"−1.5 to 0 eV": 0.29, "−0.3 to 0 eV": 0.21, "0 to 0.3 eV": 0.29, "0 to 1.5 eV": 0.34}, "shares_at_the_fermi_level_percent": {"Gd 5d": 41, "Mn 3d": 30, "B 2p": 22, "Gd 4f": 3, "the rest": 5}, "states_at_the_fermi_level_per_eV_per_atom_of_its_element": {"Gd 5d": 0.39, "Gd 4f": 0.024, "Mn 3d": 0.84, "B 2p": 0.09}}, "ground_state": {"method": "r²SCAN", "program": "our DFT code", "energy_above_hull_meV_per_atom": 13, "magnetic_order": "ferrimagnetic"}, "notes_on_the_results": {"notes": ["Within 1.5 eV of the Fermi level the density of states, per eV and atom and averaged over about 0.1 eV, is highest (0.54) at −1.35 eV. Within 1.5 eV of the Fermi level it is lowest (0.17) at −0.55 eV."]}, "run_times": {"this_property": ["Our DFT code, r²SCAN single point with density of states (22 atoms, 484 k-points, 2,800-point k-mesh for the density of states, spin-polarised): 4.7 min on 16 vCPUs (AMD EPYC)."]}}